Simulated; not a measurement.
{"material": "amorphous Ta₅₈Ge₂₅Zn₉Al₈ oxide", "nominal_atomic_percent": {"Al": 2.53, "Ge": 7.91, "O": 68.35, "Ta": 18.35, "Zn": 2.85}, "how_its_cells_were_made": "The learned potential PET-MAD-S 1.6 cooled 6 melts of about 101 atoms (starting temperature 4000 to 4300 K) at 87 to 95 K/ps, with its pressure corrected to DFT's, to 45% of their starting temperature, and then to 300 K in a few ps. VASP, in r²SCAN+rVV10 without spin, then relaxed each glass's atoms and volume at 0 K. Springs kept the hot anions from pairing. So fast a quench leaves more disorder than a real glass has, and the composition may really crystallise or unmix.", "cell": "Number 1 of 6. One cell's values scatter about the glass's.", "atoms_in_the_cell": {"Al": 2, "Ge": 8, "O": 67, "Ta": 18, "Zn": 3}, "structure": {"method": "A learned potential's quench, last relaxed in r²SCAN+rVV10 by our DFT code.", "cubic_cell_side_angstrom": 11.167, "positions_angstrom": {"Al": [[4.74, 7.64, 8.25], [9.07, 8.46, 8.74]], "Ge": [[7.8, 9.73, 6.3], [3.18, 5.11, 4.26], [7.54, 1.22, 3.57], [10.16, 0.26, 4.88], [6.73, 7.48, 4.49], [10.24, 5.82, 7.25], [0.27, 6.19, 4.22], [0.34, 6.73, 9.95]], "O": [[9.2, 3.58, 0.93], [1.17, 2.43, 7.62], [8.02, 8.38, 5.18], [3.41, 9.94, 3.82], [6.27, 6.14, 5.59], [1.87, 8.44, 5.77], [4.63, 9.08, 1.48], [0.79, 1.1, 2.49], [6.97, 2.15, 4.97], [9.93, 2.37, 9.67], [1.72, 5.67, 5.15], [0.85, 7.68, 3.47], [8.49, 1.79, 7.38], [1.94, 2.57, 4.46], [5.59, 2.44, 0.06], [3.93, 0.15, 9.84], [6.24, 9.95, 10.41], [7.4, 7.49, 10.38], [2.14, 10.51, 8.09], [4.99, 3.81, 2.87], [5.74, 0.91, 8.38], [9.71, 0.65, 1.0], [6.97, 10.75, 3.39], [8.95, 6.68, 8.01], [7.67, 1.23, 10.45], [5.1, 6.53, 0.87], [10.95, 10.26, 3.79], [6.61, 11.02, 6.19], [5.94, 6.29, 8.25], [7.6, 4.11, 9.72], [7.12, 6.42, 3.16], [3.18, 2.18, 1.44], [0.9, 6.41, 0.5], [10.66, 0.33, 8.61], [10.61, 5.16, 10.25], [3.76, 6.47, 7.29], [5.33, 0.24, 1.19], [10.9, 1.5, 5.92], [1.53, 11.03, 5.39], [0.59, 6.27, 8.11], [5.54, 8.66, 4.11], [4.45, 7.98, 9.9], [10.34, 6.36, 5.57], [10.89, 5.16, 2.96], [6.03, 3.5, 7.21], [3.61, 1.12, 6.65], [10.07, 9.12, 1.54], [6.77, 4.57, 1.12], [8.94, 9.87, 10.1], [4.64, 9.27, 7.53], [4.29, 6.26, 3.55], [10.01, 7.72, 10.15], [1.59, 9.63, 2.0], [0.69, 3.49, 1.05], [10.07, 4.08, 7.33], [9.25, 6.41, 1.25], [9.28, 1.21, 3.72], [2.4, 4.51, 2.84], [7.23, 8.61, 1.45], [0.33, 10.67, 10.85], [10.64, 8.96, 7.98], [9.34, 10.52, 6.08], [7.68, 9.07, 7.87], [7.06, 2.12, 2.15], [4.75, 0.95, 3.46], [3.98, 4.35, 5.61], [1.4, 8.21, 9.75]], "Ta": [[8.79, 8.08, 0.6], [5.27, 5.19, 6.79], [5.67, 5.55, 2.32], [10.42, 2.28, 7.87], [4.03, 10.95, 7.98], [6.78, 1.71, 6.81], [1.72, 2.77, 2.39], [0.02, 10.7, 1.69], [1.68, 9.44, 4.28], [5.73, 0.53, 10.47], [1.83, 1.58, 6.0], [0.67, 9.84, 9.04], [5.14, 10.16, 2.97], [7.54, 3.19, 0.09], [5.67, 8.24, 0.11], [5.03, 2.1, 2.03], [10.52, 4.91, 0.98], [9.54, 0.48, 10.32]], "Zn": [[7.58, 5.92, 9.22], [1.96, 6.87, 6.81], [1.31, 7.85, 1.52]]}}, "density": {"method": "The volume that VASP's r²SCAN+rVV10 gave after the learned potential's quench.", "known_error": "It was 4% from the measured density (root mean square) in 45 oxide glasses and dense films.", "g_per_cm3": 6.15}, "thermal_conductivity": {"method": "Calculated by the harmonic theory of Allen and Feldman, in r²SCAN+rVV10 without spin, by our plane-wave PAW DFT code. That relaxed the cell's atoms again at its volume, to 0.003 eV/Å, and found its force constants by perturbation theory, at 500 eV and Γ. They were interpolated to 4×4×4 wavevectors, with the long-ranged forces of the Born charges. A mode's diffusivity sums its couplings to the others by the heat flux, and we gave that sum's delta function a Gaussian's standard deviation of 1.1 meV, which is four spacings of the lower half of the modes. The modes have Bose–Einstein statistics, and the structure is frozen at every temperature. Anharmonicity, the long free paths of sound waves, any electrons' heat and a film's interfaces are left out.", "known_error": "It usually reads low, and it failed its check on films. For about 55 bulk oxide glasses at room temperature, it gave a median 0.8 of the measured value, and 0.65 to 1.1 for eight in ten. About a quarter of those were measured as diffusivities, which we multiplied by our own heat capacities. For 19 oxide and nitride films the median was 0.8 too, but that range was 0.5 to 1.6, and it predicted the changes between one laboratory's films no better than assuming none. In–Zn and In–Ga–Zn oxides read 0.45 to 0.75, and no oxide of Hf or Zr could be checked. Other temperatures are nearly unchecked, and the cold values can be much lower still, as Si₃N₄'s was at 100 K.", "at_300_k_w_per_m_k": 0.597, "along_x_y_and_z_at_300_k_w_per_m_k": [0.54, 0.662, 0.588], "by_temperature_w_per_m_k": {"100 K": 0.329, "150 K": 0.433, "200 K": 0.505, "250 K": 0.557, "300 K": 0.597, "400 K": 0.649, "500 K": 0.68, "600 K": 0.7}}, "dielectric_response": {"method": "Perturbation theory in r²SCAN+rVV10 by our DFT code, on a shifted 2×2×2 mesh, with the ions' part from the harmonic modes at Γ. One soft mode can dominate that part in a cell.", "known_error": "These weren't themselves checked against measurements. In 356 oxide cells both constants were a median 2% above those of a method in VASP, whose static constant erred by about 25% against measured oxides. That one was 1.6 to 1.8 times too high for five of nine films with much La or Zr, and only 0.4 to 0.6 of the four highest measured constants, those of Nb₂O₅, SrTa₂O₆, LaLuO₃ and a bismuth borate.", "electronic_dielectric_constant": 3.67, "static_dielectric_constant": 13.5, "mean_born_charges_e": {"Al": 3.07, "Ge": 3.7, "O": -2.2, "Ta": 5.85, "Zn": 2.2}}, "run_times": ["r²SCAN+rVV10 relaxation, perturbation theory with a field and Allen–Feldman sums in our DFT code (98 atoms): 561 s on 16 vCPUs (AMD EPYC)."]}